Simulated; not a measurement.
{"formula": "Nb4RhPt3", "space_group": "C2/m", "property": "optical response and colour of a metal", "method": {"name": "r²SCAN", "program": "dft", "known_error": "In our tests on 21 metals, its reflectance near 633 nm missed the measured one by 4 percentage points in the median, but by 19 to 28 in copper, TiN and AuAl₂, and in an earlier test by 38 in VN."}, "notes": ["The spectrum is that of independent particles, without local fields or spin–orbit coupling. The free electrons' damping isn't calculated, but taken as 0.1 eV. The transitions between bands are smeared by 0.1 eV, and their lifetimes, which would smooth peaks and dips, are left out.", "A reflectance is a flat surface's at normal incidence, and the colour is that of its mirror reflection in daylight. They and ε are means over polarisations. The film is free-standing and has that mean ε, and the sunlight is AM1.5G. The sphere is far smaller than the wavelength, and a value for a range is a mean over photon energy.", "The lowest plasmon is taken as the first energy at which ε₁ rises through zero with an ε₂ under 2, or under 5 if that zero is sharp. The strongest peak of energy loss can lie far higher. Over 8 eV ε₁ often grazes zero, so the plasmon can be many eV wide, and another zero could have counted. Its energy hasn't been tested against measurement."], "structure": {"cell": {"a": 9.036, "b": 3.971, "c": 7.946, "beta": 116.09}, "sites": [["Nb", "4i", 0.2481, 0, 0.3725], ["Nb", "4i", 0.252, 0, 0.8774], ["Rh", "2a", 0, 0, 0], ["Pt", "2c", 0, 0, 0.5], ["Pt", "4i", 0.4997, 0, 0.7499]], "relaxed_in": "r²SCAN", "starting_structure": "a calculated one from the Open Quantum Materials Database"}, "values": {"unscreened_plasma_energy_of_free_electrons_eV": 6.55, "least_unscreened_plasma_energy_over_polarisations_eV": 6.07, "polarisation_of_plasmon_and_onset": "in the direction in which the crystal conducts best", "lowest_plasmon_eV": 13.35, "interband_onset_eV": null, "reflectance_percent": {"450 nm": 59, "550 nm": 63, "633 nm": 64, "650 nm": 64}, "permittivity_at_633_nm": {"ε1": -6.4, "ε2": 36}, "interband_ε2": {"0.5 eV": 23, "0.75 eV": 17, "1 eV": 23, "1.25 eV": 30, "1.5 eV": 38, "2 eV": 34, "3 eV": 16, "5 eV": 14}, "plasmonic_quality_−ε1/ε2_at_633_nm": 0.18, "colour_CIELAB": {"L*": 83, "a*": -1, "b*": 4, "C*": 4}, "sunlight_absorbed_by_an_opaque_piece_percent": 35, "daylight_through_a_10_nm_film_percent": 14, "width_of_hyperbolic_range_eV": 0.0, "absorption_of_a_small_sphere_in_water_um2_per_um3": {"400 to 700 nm": 11, "700 to 1350 nm": 4.3}, "mean_interband_ε2_from_800_to_2500_nm": 25}, "ground_state": {"method": "r²SCAN", "program": "dft", "energy_above_hull_meV_per_atom": 0, "magnetic_order": "none"}, "notes_on_the_results": {"notes": ["The free electrons' plasma energy is 6.55 eV (6.8 along b, 6.7 at 7° from c and 6.1 nearly perpendicular to the bc plane). The plasmon is given for light polarised in the direction in which the crystal conducts best. That polarisation's ε₁ first rises through zero at 1.07 eV, but with an ε₂ of 33 that is too damped to count as a plasmon. The lowest zero that is sharp, or has little loss, is the plasmon at 13.35 eV.", "Up to 8 eV, the mean ε₂ of the transitions between bands has a local peak of 41 at 1.7 eV. For light polarised in the direction in which the crystal conducts best, the ε₂ of the transitions between bands is already over 1 at 0.3 eV, the lowest energy that is looked at, so no onset is given. A clear window, in which it stays under 1 just above the plasmon, is looked for only where the plasmon lies under 5 eV.", "At 633 nm, by axis, ε is −10 + 45i along c, −10 + 44i along b and 1.4 + 19i perpendicular to the bc plane. Depending on the polarisation, the reflectance runs from 52 to 70%, a contrast of 17 points by the unrounded values.", "The absorption of a small sphere of it in water has no strong, clear peak between 0.5 and 5 eV, but rises to 37 μm² per μm³ by 5 eV. The sphere's plasmon needs ε₁ near −3.5 and a small ε₂.", "From 1.73 eV to 4.93 eV, ε₁ is negative for one polarisation and positive for another, and that is the widest of several such stretches. But to count as hyperbolic it has to be larger in size than ε₂ in both, and no such range is 0.05 eV wide. Within that stretch it comes nearest at 4.12 eV, where ε is −5.5 + 14i along c and 4.8 + 13i perpendicular to the bc plane."]}, "run_times": {"this_property": ["r²SCAN single point with independent-particle optics (8 atoms, 480 k-points, 240-point k-mesh for the optics, 143 bands, k·p interpolation between the k-points): 2.9 min on 4 vCPUs (AMD EPYC)."]}}